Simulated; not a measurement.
{"formula": "Li2CdP4O12", "space_group": "Pnma", "property": "relaxed structure and formation energy", "method": {"name": "r²SCAN", "program": "dft", "known_error": "On oxides and halides in our tests, it missed measured formation enthalpies by 0.07 eV per atom and volumes by 1% on average. Its competing phases and elements may have used any of our builds. Put on one zero, their energies agreed within 0.13 meV per atom in nine of ten, but about one magnetic run in fifty ended in another state."}, "notes": ["The hull is built from a list of measured and predicted phases of these elements, in the same method. Most of those were relaxed by a learned potential and then loosely by DFT, which in a few left the potential's cell as it was.", "A label such as P1 counts that element's sites, in the structure's order.", "The formation energy is relative to bcc Li, hcp Cd, black P (measured enthalpies usually start from red P or else from white P, which lies higher) and O₂ molecules.", "Our list of phases has no other structure of this formula, so none was compared.", "The gap in r²SCAN is typically 20 to 30% too narrow, by our tests."], "values": {"formation_energy_eV_per_atom": -2.321, "energy_above_hull_meV_per_atom": 4, "cohesive_energy_eV_per_atom": 5.05, "band_gap_eV": 5.51, "gap_is_direct": true, "least_direct_gap_eV": 5.51, "density_g_per_cm3": 3.23, "volume_Å3_per_atom": 11.96, "magnetic_order": "none", "dimensions_of_bonding": 3, "is_polar": false, "nearest_neighbours_Å": {"P–O": 1.47, "Li–O": 2.0, "Cd–O": 2.19}, "neighbours": {"Li": "5 O (4 at 2.00 to 2.15 and 1 at 2.50 Å) [distorted LiO₅ square pyramid]", "Cd": "6 O at 2.19 to 2.35 Å [CdO₆ octahedron, angles 75 to 107°]", "P1, P2 and P3": "4 O at 1.47 to 1.61 Å", "O1": "1 P at 1.47 Å and 1 Cd at 2.19 Å (P–O–Cd 164°)", "O2 and O4": "1 P at 1.49 Å and 2 Li at 2.00 to 2.03 Å", "O3": "1 P at 1.50 Å, 1 Cd at 2.23 Å and 2 Li at 2.50 Å", "O5 and O6": "1 P at 1.49 to 1.50 Å, 1 Li at 2.05 to 2.15 Å and 1 Cd at 2.30 to 2.35 Å", "O7 and O8": "2 P at 1.58 to 1.61 Å (138 to 139° apart)"}, "shortest_distances_of_other_pairs_Å": {"Li–Li": 2.71, "Li–Cd": 3.37}, "lowest_mixture_of_other_formulas": [{"formula": "LiPO3", "space_group": "P2/c", "share_of_atoms": 0.526, "formation_energy_eV_per_atom": -2.458}, {"formula": "CdP2O6", "space_group": "Pbca", "share_of_atoms": 0.474, "formation_energy_eV_per_atom": -2.176, "structure_is_from": "the Materials Project"}], "energy_above_that_mixture_meV_per_atom": 4}, "measured": ["Measured at an unlisted temperature: a = 9.495 Å, b = 9.375 Å and c = 10.150 Å (Averbuch-Pouchot et al., Acta Crystallographica B, 1976; COD 1008009). The relaxed volume is 0.6% larger. In the measured cell, the relaxed fractional coordinates put every atom within 0.21 Å of its measured place.", "Measured: volume 11.89 Å³/atom (diffraction)."], "structure": {"cell": {"a": 9.513, "b": 9.435, "c": 10.126}, "sites": [["Li", "8d", 0.0026, 0.1063, 0.1722], ["Cd", "4c", 0.0126, 0.25, 0.8083], ["P", "4c", 0.2304, 0.25, 0.5143], ["P", "4c", 0.3063, 0.25, 0.1013], ["P", "8d", 0.2057, 0.5318, 0.3876], ["O", "4c", 0.1644, 0.25, 0.6459], ["O", "4c", 0.1513, 0.25, 0.1205], ["O", "4c", 0.3876, 0.25, 0.5049], ["O", "4c", 0.401, 0.25, 0.218], ["O", "8d", 0.1153, 0.5607, 0.27], ["O", "8d", 0.1382, 0.049, 0.8787], ["O", "8d", 0.1466, 0.6182, 0.5113], ["O", "8d", 0.1669, 0.125, 0.4277]], "relaxed_in": "r²SCAN", "before_relaxation": {"source": "a measured one from the Crystallography Open Database", "space_group": "Pnma", "cell": {"a": 9.495, "b": 9.375, "c": 10.15}, "sites": [["Li", "8d", 0.008, 0.114, 0.164], ["Cd", "4c", 0.0136, 0.25, 0.8058], ["P", "4c", 0.226, 0.25, 0.513], ["P", "4c", 0.304, 0.25, 0.102], ["P", "8d", 0.206, 0.532, 0.39], ["O", "4c", 0.143, 0.25, 0.646], ["O", "4c", 0.155, 0.25, 0.116], ["O", "4c", 0.391, 0.25, 0.506], ["O", "4c", 0.392, 0.25, 0.222], ["O", "8d", 0.115, 0.561, 0.271], ["O", "8d", 0.146, 0.051, 0.879], ["O", "8d", 0.15, 0.618, 0.506], ["O", "8d", 0.166, 0.125, 0.424]]}}, "notes_on_the_results": {"notes": ["DFT reaches this structure both by itself and after a learned potential has taken the relaxation's first steps. No distortion of lower symmetry was looked for, except any that an order of spins or orbitals brings, so the crystal may be unstable against one.", "Through its 5 O, Li shares a face with 1 Li, an edge with 1 Cd, and corners with 1 Cd and 5 P. Through its 6 O, Cd shares edges with 2 Li, and corners with 2 Li and 6 P. Through their 4 O, P1 and P3 each share corners with 2 Li, 2 Cd and 2 P (P–O–P 138 to 139°). Through its 4 O, P2 shares corners with 4 Li and 2 P (P–O–P 138°).", "The relaxed crystal is itself among the listed phases, one from the Materials Project, and the Materials Project or the COD lists a sample in its space group.", "No moments survive from a start with parallel spins.", "The band gap is direct, at Γ."]}, "run_times": {"relaxation_and_ground_state": ["The learned potential PET-MAD, first guess at the structure, which DFT may not use (76 atoms): 38 s on 4 vCPUs (AMD EPYC).", "r²SCAN single point, 3 runs (76 atoms): from 25 s (3×3×3 k-mesh, spin-polarised) to 28 s (54 k-points) on 16 vCPUs (AMD EPYC), summing to 79 s.", "r²SCAN relaxation, 2 runs (76 atoms): 24 s (8 k-points, 8 steps) and 26 s (3×3×3 k-mesh, 7 steps) on 16 vCPUs (AMD EPYC).", "r²SCAN single point with band energies, 2 runs (76 atoms, 3×3×3 k-mesh): 30 s (bands at 4 k-points) and 50 s (bands at 46 k-points) on 16 vCPUs (AMD EPYC).", "Together these used 58 vCPU-minutes."]}}